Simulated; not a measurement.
{"formula": "CsPu2Cl5", "space_group": "Immm", "property": "refractive index and optical absorption", "method": {"name": "r²SCAN+rVV10 by independent particles, moved to HSE06's gap, without excitons, local fields, phonons or spin–orbit coupling", "program": "dft", "known_error": "In our test on PbTe, whose gap spin–orbit coupling nearly closes, this method falsely made it a solar cell of 28% efficiency."}, "notes": ["Spin–orbit coupling, which is left out, splits a partly filled f shell, and may change the gap and this spectrum markedly.", "The onsets share the error of HSE06's gap. We have no test on such magnets, and in our tests on four magnetic dioxides of actinides HSE06 missed the measured gap by 0.3 eV on average.", "The remaining notes are on the crystal's structure and ground state.", "A partly filled 5f shell has several states in r²SCAN, and a calculation can end in one that is up to 0.1 eV per atom above the lowest, with another gap and another ranking of the magnetic orders. In our tests, r²SCAN put plutonium's dihalides, Pu₂Cl₅ and Pu₂Br₅ 50 to 150 meV per atom below mixtures of the metal and the trihalide. That is doubtful, since a study of the phase diagram of Pu and PuCl₃ found no lower chloride (Los Alamos report LADC-5728).", "r²SCAN puts the filled 5f levels of plutonium too high and the empty ones too low, so the real gap may be much wider than r²SCAN's, as it was by 1.5 to 2 eV in our tests of three dioxides.", "With spin–orbit coupling a gap in r²SCAN+rVV10 is usually too narrow, so it needn't be nearer the real one than the gap without.", "r²SCAN+rVV10 can choose the wrong magnetic order, or give one to a crystal that really has none."], "caution": "Some of these results are doubtful; see the notes after them.", "values": {"refractive_index_at_long_wavelengths": 2.44, "electronic_permittivity": 5.95, "refractive_index_at_589_nm": 1.61, "refractive_index_at_589_nm_by_polarisation": {"along a": 1.49, "along b": 1.94, "along c": 1.67}, "birefringence_at_long_wavelengths": 0.675, "birefringence_at_589_nm": 0.454, "abbe_number": null, "onset_of_direct_absorption_at_1_per_μm_eV": 1.17, "onset_above_band_gap_eV": 0.1, "onset_of_direct_absorption_at_10_per_μm_eV": 1.34, "direct_absorption_at_589_nm_per_μm": 21, "efficiency_of_an_ideal_solar_cell_0.5_μm_thick_by_direct_absorption_percent": 29.5}, "structure": {"cell": {"a": 4.266, "b": 7.241, "c": 14.972}, "sites": [["Cs", "2a", 0, 0, 0], ["Pu", "4j", 0.5, 0, 0.3106], ["Cl", "2d", 0.5, 0, 0.5], ["Cl", "8l", 0, 0.2617, 0.3461]], "relaxed_in": "r²SCAN+rVV10", "starting_structure": "a calculated one from the Alexandria database"}, "ground_state": {"method": "r²SCAN+rVV10", "program": "dft", "energy_above_hull_meV_per_atom": 0, "magnetic_order": "ferromagnetic"}, "notes_on_the_results": {"notes": ["Spin–orbit coupling takes much of r²SCAN+rVV10's gap, so this spectrum, which lacks it, may be far from the real one.", "Every transition is moved up by 0.98 eV, which makes the least direct gap 1.17 eV, as in HSE06. The band gap in HSE06 is 1.07 eV, and without phonons nothing is absorbed between the two.", "The transition across r²SCAN+rVV10's least direct gap, at Γ, is weak: its Kane energy 2|p|²/m is 0.04 eV, as a mean over polarisations (0.13 along a, 0.00 along b and 0.00 along c). No transition at that point up to 3.0 eV higher has a mean Kane energy of 1 eV.", "Some polarisation reaches 1 per μm at 1.17 eV, and at 1.33 eV all of them do, a spread of 0.15 eV. By axis, it is first reached at 1.17 eV along a, 1.32 eV along b and 1.33 eV along c.", "Up to 8 eV, the mean ε₂, smoothed by 0.1 eV, has peaks of 8.0 at 1.6 eV, 1.3 at 4.2 eV and 0.72 at 6.6 eV.", "Light of 589 nm lies above the direct gap, so the index there is the real part of a complex one, which we haven't tested and which can change fast with the wavelength. The mean index doesn't rise from 656 nm to 486, where it is 1.69 and 1.44, so it has no Abbe number.", "Sunlight (AM1.5G) offers 44.8 mA/cm² above the band gap of 1.07 eV, of which a film 500 nm thick on a mirror, with no reflection at its front, absorbs 41.1 by direct transitions. With only the radiative loss of a perfect absorber with that gap, a film's efficiency would be 29.5%. That is as uncertain as the absorption near the edge.", "The shift exceeds the gap that it corrects, so the strength of the absorption near the edge is uncertain. Where that absorption is strong, the index is uncertain too, even at long wavelengths. In a magnet one shift for all transitions is crude, and those within an ion's own shell, which colour many such crystals, are missing. With Pu, spin–orbit coupling could lower the edge by anything from almost nothing to about 1.2 eV, and no value from this spectrum is corrected for that. If p, d or f levels of Pu form a band edge, spin–orbit coupling mixes them, which can brighten a weak or forbidden transition, though not one that parity forbids, and can shrink the spread between polarisations. r²SCAN+rVV10 misplaces the f levels of Pu, so the transitions from or to them are unreliable.", "The remaining notes are on the crystal's structure and ground state.", "The ground state's moments on plutonium are the spins alone, without the orbital moments that spin–orbit coupling brings. The real moments on plutonium, and their order, may be quite different, or they may vanish."]}, "run_times": {"this_property": ["HSE06 single point with band energies, 2 runs (8 atoms, 45 k-points, bands at 8 k-points, spin-polarised): 4.2 to 6.4 min each on 16 vCPUs (Intel Xeon).", "PBEsol+U single point, 2 runs (8 atoms, 15 k-points, spin-polarised): 8 to 10 s each on 4 vCPUs (Intel Xeon).", "PBEsol+U search for the lowest filling of the orbitals (8 atoms, 15 k-points, spin-polarised, light settings): 27 s on 4 vCPUs (Intel Xeon).", "r²SCAN+rVV10 single point with independent-particle optics, 2 runs (8 atoms, 200 k-points, spin-polarised): 37 s (1 k-point for the optics, 35 empty bands) and 3.1 min (66 empty bands, k·p interpolation between the k-points) on 16 vCPUs (Intel Xeon).", "Together these used 3.9 vCPU-hours."]}}